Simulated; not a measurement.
{"formula": "K3Sn(HF2)F6", "space_group": "C2/c", "property": "phonon spectrum", "method": {"name": "harmonic phonons by finite displacements in r²SCAN", "program": "Our DFT code for the forces and phonopy 4.13 for the interpolation, with our own scripts for the force constants and sums", "known_error": "In our tests of r²SCAN, 11 of 136 crystals with a measured structure had an imaginary mode, and in 7 crystals whose lowest mode was at 20i to 73i cm⁻¹, VASP's lay within 9 cm⁻¹ of it."}, "notes": ["The force constants are from frozen waves at 6 distinct wavevectors, on a superlattice that is at least 13 Å across.", "The LO–TO splitting is from Born charges and ε∞ found by perturbation theory in our DFT code with r²SCAN.", "The optical frequencies at Γ are without the shift of the longitudinal modes.", "The zone's boundary is listed only where a wave doubles the cell.", "The dispersion's lines are in the reciprocal axes of the conventional cell, and run from Γ up to the wave that doubles the primitive cell. A point with * is interpolated, which is least sure for the lowest branches, and can make a real mode imaginary. At ζ = 0 the longitudinal modes have their shift for that direction.", "A negative frequency is an imaginary one.", "Wavevectors q are in the reciprocal axes of the conventional cell. After ≡ comes the shortest equivalent one.", "The values leave out spin–orbit coupling.", "The remaining notes are on the crystal's structure and ground state.", "The gap of a halide in r²SCAN is typically 25 to 35% too narrow, by our tests."], "caution": "Some of these results are doubtful; see the notes after them.", "values": {"has_imaginary_modes": true, "most_imaginary_frequency_cm-1": -27, "most_imaginary_at": "q = (1, 0, 0) ≡ (0, 1, 0)", "highest_frequency_cm-1": 1698, "optical_frequencies_at_gamma_cm-1": [-24, -14, 45, 56, 64, 66, 70, 72, 74, 75, 78, 90, 92, 95, 98, 103, 106, 106, 107, 107, 110, 118, 130, 133, 139, 139, 144, 144, 147, 148, 156, 165, 165, 170, 171, 177, 184, 185, 190, 195, 196, 209, 212, 231, 239, 239, 239, 244, 248, 252, 252, 260, 260, 261, 285, 469, 477, 477, 486, 526, 528, 546, 553, 556, 558, 566, 567, 655, 658, 1163, 1194, 1343, 1343, 1416, 1553], "highest_longitudinal_frequency_at_gamma_cm-1": 1698, "frequencies_at_zone_boundary_cm-1": {"q = (1, 0, 0) ≡ (0, 1, 0)": [-27, -8, 42, 45, 50, 52, 53, 61, 62, 66, 70, 73, 74, 83, 83, 83, 91, 93, 98, 104, 104, 106, 121, 127, 130, 134, 134, 137, 140, 145, 145, 150, 158, 160, 161, 165, 169, 175, 175, 182, 186, 187, 197, 198, 209, 223, 229, 237, 239, 244, 245, 247, 248, 255, 257, 262, 282, 284, 470, 472, 484, 488, 526, 528, 547, 555, 561, 566, 567, 578, 655, 659, 1163, 1197, 1343, 1343, 1424, 1566], "q = (1/2, 1/2, 0)": [-26, 1, 29, 40, 46, 47, 58, 60, 68, 72, 74, 76, 78, 80, 85, 91, 91, 96, 101, 101, 106, 110, 114, 116, 131, 132, 134, 137, 140, 141, 149, 152, 152, 156, 156, 166, 169, 176, 178, 181, 186, 188, 194, 203, 211, 212, 230, 236, 238, 243, 243, 246, 253, 254, 261, 262, 278, 289, 470, 472, 475, 482, 527, 528, 552, 560, 561, 566, 567, 579, 655, 658, 1163, 1195, 1343, 1343, 1418, 1645], "q = (0, 0, 1/2)": [37, 37, 48, 48, 56, 56, 62, 62, 67, 67, 68, 68, 82, 82, 83, 83, 90, 90, 94, 94, 101, 101, 111, 111, 121, 121, 137, 137, 144, 144, 150, 150, 158, 158, 168, 168, 173, 173, 181, 181, 186, 186, 202, 202, 203, 203, 240, 240, 241, 241, 246, 246, 254, 254, 267, 267, 274, 274, 463, 463, 477, 477, 547, 547, 555, 555, 563, 563, 566, 566, 657, 657, 1182, 1182, 1351, 1351, 1472, 1472], "q = (1, 0, 1/2) ≡ (0, 1, 1/2)": [39, 39, 46, 46, 52, 52, 55, 55, 65, 65, 73, 73, 77, 77, 84, 84, 93, 93, 100, 100, 110, 110, 125, 125, 133, 133, 134, 134, 147, 147, 151, 151, 155, 155, 160, 160, 172, 172, 177, 177, 182, 182, 200, 200, 204, 204, 237, 237, 241, 241, 244, 244, 257, 257, 266, 266, 274, 274, 458, 458, 477, 477, 546, 546, 551, 551, 566, 566, 571, 571, 657, 657, 1181, 1181, 1351, 1351, 1478, 1478], "q = (1/2, 1/2, 1/2)": [40, 45, 45, 51, 55, 58, 61, 63, 65, 68, 70, 72, 73, 77, 86, 88, 93, 96, 97, 97, 108, 109, 120, 122, 126, 127, 137, 142, 143, 146, 148, 154, 155, 156, 158, 162, 168, 170, 175, 176, 183, 186, 200, 202, 202, 205, 236, 238, 239, 243, 247, 251, 252, 252, 261, 262, 278, 281, 455, 463, 473, 474, 541, 545, 554, 556, 566, 566, 567, 575, 657, 657, 1181, 1181, 1351, 1352, 1488, 1496]}, "dispersion_cm-1": {"(ζ, 0, 0)": {"ζ = 0": [-24, -14, 0, 0, 0, 45, 56, 64, 67, 70, 73, 74, 75, 78, 91, 92, 95, 98, 103, 106, 106, 107, 107, 110, 118, 130, 133, 139, 139, 144, 147, 148, 148, 157, 165, 165, 171, 176, 183, 184, 185, 190, 195, 205, 209, 212, 231, 239, 239, 240, 243, 248, 252, 255, 260, 261, 285, 292, 469, 477, 477, 486, 527, 528, 553, 556, 558, 566, 567, 578, 655, 658, 1163, 1194, 1343, 1343, 1416, 1698], "ζ = 1/2*": [-21, -17, 34, 39, 44, 49, 60, 62, 63, 67, 72, 77, 79, 82, 87, 88, 92, 96, 97, 103, 104, 111, 117, 123, 124, 134, 136, 137, 141, 143, 144, 149, 151, 156, 157, 162, 174, 177, 180, 183, 183, 188, 194, 204, 208, 213, 230, 236, 238, 243, 244, 250, 250, 253, 255, 269, 278, 289, 470, 472, 478, 481, 527, 528, 552, 560, 563, 567, 568, 575, 655, 659, 1163, 1195, 1343, 1343, 1419, 1654], "ζ = 1": [-27, -8, 42, 45, 50, 52, 53, 61, 62, 66, 70, 73, 74, 83, 83, 83, 91, 93, 98, 104, 104, 106, 121, 127, 130, 134, 134, 137, 140, 145, 145, 150, 158, 160, 161, 165, 169, 175, 175, 182, 186, 187, 197, 198, 209, 223, 229, 237, 239, 244, 245, 247, 248, 255, 257, 262, 282, 284, 470, 472, 484, 488, 526, 528, 547, 555, 561, 566, 567, 578, 655, 659, 1163, 1197, 1343, 1343, 1424, 1566]}, "(0, ζ, 0)": {"ζ = 0": [-24, -14, 0, 0, 0, 45, 56, 64, 66, 71, 72, 74, 75, 78, 90, 92, 95, 102, 103, 106, 107, 107, 110, 118, 118, 130, 133, 139, 144, 144, 147, 148, 152, 156, 165, 166, 170, 171, 177, 185, 190, 195, 195, 196, 209, 220, 231, 239, 239, 239, 243, 248, 252, 260, 260, 261, 282, 285, 469, 477, 477, 486, 526, 528, 546, 556, 558, 566, 567, 585, 655, 658, 1163, 1198, 1343, 1343, 1425, 1553], "ζ = 1/2*": [-26, -13, 27, 31, 36, 44, 56, 59, 68, 70, 71, 73, 76, 82, 82, 88, 95, 97, 99, 102, 108, 111, 114, 121, 121, 134, 135, 139, 141, 144, 144, 148, 157, 161, 163, 164, 170, 172, 179, 180, 189, 190, 197, 197, 209, 222, 230, 238, 239, 242, 243, 248, 251, 258, 259, 261, 282, 285, 468, 475, 481, 486, 526, 528, 547, 556, 559, 566, 567, 582, 655, 659, 1163, 1198, 1343, 1343, 1424, 1559], "ζ = 11/12*": [-27, -8, 42, 44, 48, 52, 55, 58, 64, 66, 69, 73, 74, 82, 83, 84, 91, 93, 98, 104, 104, 106, 121, 127, 129, 134, 134, 137, 140, 144, 145, 149, 158, 160, 161, 165, 169, 174, 175, 182, 186, 187, 197, 198, 209, 223, 229, 237, 239, 244, 245, 247, 249, 255, 258, 261, 282, 284, 470, 472, 483, 488, 526, 528, 547, 555, 561, 566, 567, 578, 655, 659, 1163, 1197, 1343, 1343, 1424, 1566], "ζ = 1": [-27, -8, 42, 45, 50, 52, 53, 61, 62, 66, 70, 73, 74, 83, 83, 83, 91, 93, 98, 104, 104, 106, 121, 127, 130, 134, 134, 137, 140, 145, 145, 150, 158, 160, 161, 165, 169, 175, 175, 182, 186, 187, 197, 198, 209, 223, 229, 237, 239, 244, 245, 247, 248, 255, 257, 262, 282, 284, 470, 472, 484, 488, 526, 528, 547, 555, 561, 566, 567, 578, 655, 659, 1163, 1197, 1343, 1343, 1424, 1566]}, "(0, 0, ζ)": {"ζ = 0": [-24, -4, 0, 0, 0, 45, 56, 64, 70, 70, 72, 74, 75, 78, 92, 95, 98, 98, 106, 106, 106, 107, 107, 113, 118, 130, 133, 139, 139, 144, 147, 148, 148, 156, 165, 165, 171, 175, 184, 185, 188, 190, 195, 209, 209, 212, 234, 239, 239, 243, 248, 248, 252, 259, 260, 261, 270, 285, 469, 477, 477, 486, 528, 543, 553, 556, 558, 566, 566, 567, 655, 658, 1168, 1194, 1343, 1346, 1416, 1553], "ζ = 1/4*": [18, 20, 30, 31, 45, 53, 55, 64, 64, 69, 70, 72, 79, 82, 83, 90, 93, 96, 99, 102, 103, 104, 108, 118, 121, 122, 130, 141, 144, 144, 147, 150, 157, 157, 162, 168, 169, 176, 179, 181, 189, 189, 197, 206, 207, 208, 236, 239, 240, 244, 245, 248, 251, 259, 263, 264, 271, 281, 465, 473, 477, 477, 542, 544, 554, 555, 557, 566, 566, 568, 656, 658, 1172, 1191, 1348, 1348, 1428, 1528], "ζ = 1/2": [37, 37, 48, 48, 56, 56, 62, 62, 67, 67, 68, 68, 82, 82, 83, 83, 90, 90, 94, 94, 101, 101, 111, 111, 121, 121, 137, 137, 144, 144, 150, 150, 158, 158, 168, 168, 173, 173, 181, 181, 186, 186, 202, 202, 203, 203, 240, 240, 241, 241, 246, 246, 254, 254, 267, 267, 274, 274, 463, 463, 477, 477, 547, 547, 555, 555, 563, 563, 566, 566, 657, 657, 1182, 1182, 1351, 1351, 1472, 1472]}}, "density_of_states": {"bin_width_cm-1": 100, "percent_of_modes": [24, 31, 19, 0, 5, 10, 3, 0, 0, 0, 0, 3, 0, 3, 1, 1, 0], "percent_imaginary": 0.6}, "mean_frequency_cm-1": null, "zero_point_energy_meV_per_atom": null, "vibrational_entropy_J_per_K_mol_atoms": null, "isochoric_heat_capacity_J_per_K_mol_atoms": null}, "structure": {"cell": {"a": 8.911, "b": 13.764, "c": 6.835, "beta": 86.55}, "sites": [["K", "4e", 0, 0.1502, 0.25], ["K", "8f", 0.2196, 0.3988, 0.2865], ["Sn", "4e", 0, 0.6798, 0.25], ["H", "4a", 0, 0, 0], ["F", "4e", 0, 0.5369, 0.25], ["F", "4e", 0, 0.8231, 0.25], ["F", "8f", 0.0365, 0.3179, 0.0335], ["F", "8f", 0.1249, 0.0149, 0.0046], ["F", "8f", 0.2181, 0.3168, 0.6794]], "relaxed_in": "r²SCAN", "starting_structure": "a measured one from the Crystallography Open Database"}, "ground_state": {"method": "r²SCAN", "program": "our DFT code", "energy_above_hull_meV_per_atom": 0, "magnetic_order": "none"}, "notes_on_the_results": {"notes": ["There are imaginary modes at 3 of the 6 wavevectors that were calculated. The lowest calculated mode is 27i cm⁻¹ at the zone-boundary point q = (1, 0, 0) ≡ (0, 1, 0). It has 57% of its kinetic energy on F and 40% on K. F moves furthest. So the crystal would distort at 0 K, unless zero-point motion prevents it. Heat can make such a structure stable, which harmonic phonons can't show.", "The sums over the modes don't count as values, since they need every mode to be real. With every imaginary mode, which is 0.6% of all, taken as a real one of the same size, the sums over the zone give a mean frequency of 310 cm⁻¹, a zero-point energy of 57.6 meV per atom, and at 298 K an entropy of 29.8 and a heat capacity of 20.4 J/(K·mol of atoms). The lowest gap in the spectrum runs from 223 to 229 cm⁻¹."]}, "run_times": {"this_property": ["Our DFT code, r²SCAN single point (26 atoms, 40 k-points): 32 s on 4 vCPUs (AMD EPYC).", "Our DFT code, r²SCAN single point, 190 runs: from 8 s (26 atoms, 40 k-points) to 53 s (52 atoms, 20 k-points) on 16 vCPUs, summing to 68 min.", "Our DFT code, r²SCAN DFPT permittivity and Born charges with their ground state (26 atoms, 24 k-points, further k-points of its own for the field's response): 18 s on 16 vCPUs (AMD EPYC).", "phonopy, phonon spectrum and thermal properties from given force constants (26 atoms): 9 s on 4 vCPUs (AMD EPYC).", "phonopy, phonon density of states from given force constants (26 atoms): 4 s on 4 vCPUs (AMD EPYC).", "phonopy, phonon dispersion from given force constants (26 atoms): 2 s on 4 vCPUs (AMD EPYC).", "Together these used 18 vCPU-hours."]}}